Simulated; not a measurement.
{"step": "CH3CH(CH3)OH* → CH3CH(CH2)OH* + H*", "covered_by": "Cl*, 9 in the cell, or 8.0 a nm²", "face": "Mo(110)", "about": "Part of a network of reactions for the thermal atomic layer deposition of Mo on itself. The slab was cut from the crystal at rev-vdW-DF2's lattice (a = 3.149 Å), and is 6.7 Å thick, with its lowest 50% of atoms held. In rev-vdW-DF2's tests of this slab with Cl, CO and an adatom, a finer k-mesh than the energies' moved an energy of adsorption by up to 0.03 eV (1.5%), a wider cell (where the site was the same) by 0.02 eV (0.8%), and more held layers by 0.02 eV (0.9%), where the percentages are of those energies' mean size. ", "method": "Plane-wave PAW DFT in our DFT code. rev-vdW-DF2 made the structures and vibrations, from starts that learned potentials proposed, and r²SCAN+rVV10, optB88-vdW and RPBE are single points on those structures. optB88-vdW is close kin to rev-vdW-DF2, so their agreement shows little. RPBE has no dispersion, so it binds large fragments too weakly, to the slab and to each other. A star marks what is adsorbed. Energies are electronic, with no zero-point energy unless they say so. PET-MAD ran with D3 dispersion. The slab is Mo64, with its lowest 32 atoms held, in a cell of 1.12 nm² by 25 Å, with a dipole correction. Its k-mesh is 2×2 shifted for structures and 3×3 for energies, which are extrapolated from a Gaussian smearing of 0.2 eV. Each energy had a search for lower electronic states. rev-vdW-DF2's also tested for a magnet, and the other methods have spin only where it found one. In a bond or a structure the slab's atoms are marked (s) and the layer's (l), and z is from the slab's highest atom under the layer alone. Atoms count as bonded within 1.22 times the sum of their covalent radii plus 0.1 Å, and hollows of different stacking aren't told apart. Wavenumbers are with the slab held still, so by the reduced mass the stretch of a bond to one of its atoms is too low, by up to about half where that atom is much the lighter. The layer is held still too, so the stretch of a heavy atom's bond to one of its light atoms can be several times too low. The layer's copies are spectators, and whatever the equation names is added to them. Every structure has that same count, which stay whole on the slab but are arranged anew, and its energy is taken against the layer alone, as its own search arranged it, which needn't be the lowest way. What is added can squeeze the spectators into the rest of a small cell, which can cost more than on a wide face at this coverage. Only a metal atom that is added, bare or in a complex, may bond to spectators, and not if one of its ligands is their like. Any other bond to one counts as another species, and so as another step. Whether such a layer would form, or last at a process's temperature, isn't tested here. Each reactant and product is at its lowest found, in a cell of its own with the whole layer.", "the_layer_alone_in_rev-vdW-DF2": {"copies_by_their_bonds": {"Cl to 3 Mo": 8, "Cl to 4 Mo": 1}}, "search": "The learned potential PET-MAD began 18 scans and 40 guesses with the bonds half made, tried tops in 112 further arrangements of the spectators, and refined the lowest. DFT tried 3 of its lowest paths, and a lower one may exist. Moves between sites, of the spectators too, are taken to be faster than the step.", "known_errors": ["Against 15 barriers of small molecules on Ru, Rh, Ir and NiAl, derived from measurements (three are those of functionals that match molecular beams, one of them RPBE), the mean absolute error was 0.41 eV (46% of the mean size) in rev-vdW-DF2, 0.50 (55%) in r²SCAN+rVV10, 0.35 (39%) in optB88-vdW and 0.16 (18%) in RPBE. On average rev-vdW-DF2 put the 7 from the gas 0.56 eV (77%) too low, the 5 splittings on the surface 0.29 eV (31%) too low and the 3 recombinations 0.28 eV (22%) too high. In rev-vdW-DF2, 29 differences between them of over 0.2 eV (0.87 on average) were 58% off, and 86% had the right sign. So rev-vdW-DF2 missed our pass mark (0.2 eV and 25%, with differences under 50% off and 85% right in sign). RPBE met it. Trends between faces are barely tested. No measured case had a halogen, a precursor or a large ligand, or was on Mo or a silicide.", "That check is of clean faces. Among spectators only two values were checked, water's binding among O on Ru and CO's barrier to burning among O on Rh (with 0.44 of a layer, against the measured 0.5), and the mean absolute error was 0.18 eV (20% of the mean size) in rev-vdW-DF2, 0.33 (37%) in r²SCAN+rVV10, 0.18 (21%) in optB88-vdW and 0.27 (30%) in RPBE. These are too few for a pass.", "A lower arrangement may exist. A fragment that is no step's reactant has seldom had such a start.", "Of 161 random states and tops on covered faces, a search twice as long from another seed found one lower by over 0.1 eV for 29 (18%), by 1.12 eV at most, and only a higher one for 25. It found one for 1 of the 2 that had none.", "In 14 random cases with no spin in the narrower cells, VASP's r²SCAN+rVV10 gave the saddles' heights over their two ends within 0.008 eV of this program's on average (1.0% of their mean size), and 0.04 eV at worst."], "outcome": "The top is a saddle that was converged on DFT's forces, with a negative curvature along its mode. DFT relaxations from its two sides gave the structures before and after it. Those could stop at 0.05 eV/Å, so either may be a shelf and no true minimum.", "top_above_the_reactants_eV": {"covered": {"rev-vdW-DF2": 1.59, "r²SCAN+rVV10": 1.55, "optB88-vdW": 1.77, "RPBE": 2.08, "range": "0.53 eV, 30% of their mean size (0.22 eV without RPBE)"}, "clean": {"rev-vdW-DF2": 0.69, "r²SCAN+rVV10": 0.69, "optB88-vdW": 0.77, "RPBE": 0.97}}, "top_above_the_free_molecule_eV": {"covered": {"rev-vdW-DF2": 1.13, "r²SCAN+rVV10": 1.06, "optB88-vdW": 1.15, "RPBE": 2.77, "range": "1.71 eV, 112% of their mean size (0.09 eV without RPBE)", "signs": "agree"}, "clean": {"rev-vdW-DF2": -0.34, "r²SCAN+rVV10": -0.5, "optB88-vdW": -0.31, "RPBE": 0.84}}, "rise_of_the_top_from_the_clean_face_eV": {"rev-vdW-DF2": 1.46, "r²SCAN+rVV10": 1.56, "optB88-vdW": 1.46, "RPBE": 1.93, "range": "0.47 eV, 29% of their mean size (0.10 eV without RPBE)", "signs": "agree"}, "rates": {"about": "By transition-state theory, at kT/h over the highest in free energy of the top and the two sides, with no tunnelling, diffusion or count of equivalent paths. Where two fragments meet, a constant is per site, and is to be multiplied by both coverages. The adsorbate's atoms vibrate harmonically on a rigid slab, with imaginary modes and those under 50 cm⁻¹ raised to that, which understates the entropy of what is loosely bound. They leave out the layer's own vibrations and the entropy of its arrangements. The products apart have no energy here, so no rise to them is counted.", "°C": [200, 300, 400], "forward": {"rev-vdW-DF2_zero_point_change_to_the_top_eV": -0.17, "rev-vdW-DF2_prefactor_over_the_top_at_300_°C_per_s": "1.5e+12", "log10_rate_constant_per_s": {"rev-vdW-DF2": [-3.0, -0.3, 1.6], "r²SCAN+rVV10": [-2.5, 0.1, 1.9], "optB88-vdW": [-4.8, -1.8, 0.3], "RPBE": [-8.2, -4.6, -2.1], "range": [5.7, 4.7, 4.0], "range_without_RPBE": [2.3, 1.9, 1.6]}}, "from_the_gas": {"about": "Of an ideal gas that is trapped at every collision, and then either leaves or takes this step, on 15 sites a nm². It assumes a free way to where the path begins, which may be a ready hole in the layer, so the real chance may be orders of magnitude lower.", "collisions_per_site_and_s_at_10_Pa": [10000.0, 9500.0, 8700.0], "log10_chance_per_collision_if_the_way_in_is_free": {"rev-vdW-DF2": [-16.5, -14.5, -13.1], "r²SCAN+rVV10": [-15.9, -14.0, -12.6], "optB88-vdW": [-16.7, -14.7, -13.2], "RPBE": [-34.0, -29.0, -25.4], "range": [18.1, 15.0, 12.8], "range_without_RPBE": [0.8, 0.7, 0.6]}}}, "in_rev-vdW-DF2": {"apart": {"CH3CH(CH3)OH*": "O to 1 Mo", "H*": "H to 3 Mo"}, "along_the_path": {"before": {"eV_against_the_top_on_the_structures_mesh": -0.95, "parting_C1–H3_Å": 1.1, "bonded": "O to 1 Mo"}, "top": {"eV_against_the_top_on_the_structures_mesh": 0.0, "parting_C1–H3_Å": 1.56, "bonded": "C to 1 Mo; H to 2 Mo; O to 1 Mo"}, "after": {"eV_against_the_top_on_the_structures_mesh": -0.55, "parting_C1–H3_Å": 2.34, "bonded": "C to 1 Mo; H to 3 Mo; O to 1 Mo"}}, "at_the_top": {"bonds_to_the_slab_Å": {"C1–Mo(s)": [2.42], "H3–Mo(s)": [1.81, 2.07], "O11–Mo(s)": [2.16]}, "own_bonds_Å": {"C1–C5": 1.52, "C5–C7": 1.52, "C5–O11": 1.47}, "bader_charge_e": -0.36, "bader_charges_e": {"C1": -0.22, "C5": 0.43, "C7": 0.02, "O11": -1.12}, "work_function_eV": {"the_layer_alone": 4.59, "with_it": 4.24}, "wavenumbers_cm-1": "915i 76 125 169 207 238 243 269 433 443 507 586 658 736 795 895 953 992 1076 1091 1151 1263 1316 1339 1360 1390 1437 1440 1690 2912 2944 2972 3014 3024 3042 3085", "to_the_nearest_spectators_Å": ["H12–Cl(l) 2.03", "H2–Cl(l) 2.53", "H4–Cl(l) 2.65"], "structure_Å": "C1 0.00 0.00 2.13; H2 -0.43 1.01 2.25; H3 0.59 -0.85 0.97; H4 -0.70 -0.74 2.54; C5 1.35 -0.10 2.82; H6 1.63 -1.17 2.93; C7 1.43 0.60 4.16; H8 2.43 0.49 4.61; H9 1.20 1.67 4.06; H10 0.70 0.16 4.85; O11 2.36 0.46 1.92; H12 2.84 1.26 2.28; Mo(s) -0.28 0.14 -0.27; Mo(s) 0.72 -2.45 -0.34; Mo(s) 2.52 0.14 -0.22; Cl(l) 4.02 2.91 2.23; Cl(l) 0.43 3.31 1.65; Cl(l) -0.60 -3.23 1.66"}}, "notes": ["In RPBE the reactant lies above the free molecule at this structure, so barriers and rates from that state mean little there."], "run_times": ["a search for a fragment's layers with the learned potential PET-MAD (80 atoms): 1,005 s on 16 vCPUs (AMD EPYC).", "anneals by molecular dynamics, and relaxations with a learned potential, and not DFT (73 atoms): 76 s on one shared H100.", "relaxations with a learned potential, and not DFT (73 atoms): 2 s on one shared H100.", "rev-vdW-DF2 relaxation of a slab in our DFT code, 5 runs (73 atoms): 45 to 406 s each on 16 vCPUs (AMD EPYC, Intel Xeon).", "rev-vdW-DF2 single point on a slab in our DFT code, with a search for lower electronic states, 4 runs (73 to 85 atoms): 20 to 837 s each on 16 vCPUs (AMD EPYC, Intel Xeon).", "a search for a fragment's poses with the learned potential PET-MAD (76 atoms): 435 s on 16 vCPUs (AMD EPYC).", "a search for a step's saddles with the learned potential PET-MAD, 2 runs (76 to 85 atoms): 461 to 1,132 s each on 16 vCPUs (AMD EPYC, Intel Xeon).", "a search for a fragment's poses among spectators with the learned potential PET-MAD (85 atoms): 307 s on 16 vCPUs (Intel Xeon).", "rev-vdW-DF2 search for a saddle and its ends in our DFT code, with the learned potential PET-MAD choosing the steps (85 atoms): 2,284 s on 16 vCPUs (Intel Xeon).", "r²SCAN+rVV10 single point on a slab in our DFT code, with a search for lower electronic states, 2 runs (73 to 85 atoms): 122 to 249 s each on 16 vCPUs (AMD EPYC).", "optB88-vdW single point on a slab in our DFT code, with a search for lower electronic states, 2 runs (73 to 85 atoms): 48 to 78 s each on 16 vCPUs (AMD EPYC).", "RPBE single point on a slab in our DFT code, with a search for lower electronic states, 2 runs (73 to 85 atoms): 36 to 139 s each on 16 vCPUs (AMD EPYC, Intel Xeon).", "rev-vdW-DF2 force constants of an adsorbate by finite differences in our DFT code, 2 runs (85 atoms): 662 to 758 s each on 16 vCPUs (AMD EPYC, Intel Xeon)."]}